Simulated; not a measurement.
{"formula": "Nd3InC", "space_group": "Pm-3m", "property": "Seebeck coefficient against doping and temperature", "of": {"carriers": "electrons"}, "method": {"name": "Boltzmann equation at a constant relaxation time, on r²SCAN's bands with spin–orbit coupling", "program": "VASP 6.6.1 and BoltzTraP2 26.3.1", "known_error": "In our tests on six undoped semimetals at 300 K, it had the wrong sign in four, and missed the measured coefficients by 9 to 177 μV/K. In later tests with our DFT code on ScAs and WSi₂, whose bands overlap by over 1 eV, it had the right signs, and missed their small coefficients by up to 7 μV/K. Our only test on a doped crystal whose bands overlap by over 0.1 eV in r²SCAN was Cu₃SbSe₄, which is really a semiconductor, and there it missed measured coefficients by up to 340 μV/K."}, "notes": ["The bands are VASP's, with its own PAW files, since our DFT code can't give spin–orbit coupling with the PAW files that we made to hold 4f in the core. So their gap without the coupling can differ from the ground state's.", "BoltzTraP2 interpolated the bands from 395 k-points that symmetry leaves distinct, and misses further points near the edges by about 1 meV.", "Each mass is that of one parabolic band with as many electrons and the same conductivity or Seebeck coefficient. Those are of the electrons alone, and count the undoped crystal's own among them.", "While one sign of carrier conducts, the coefficient depends on how the relaxation time changes with energy, and not on its length. The second set of values has scattering in proportion to the density of states, which in doped crystals missed measurements by more, nearly always falling short, and sometimes had the wrong sign. Among undoped semimetals it had the measured sign in CoSi, NbP, NbAs, TaAs and ScAs, but on r²SCAN's bands not in Fe₂VAl.", "Doping only moves the Fermi level in the static crystal's bands, which is crude at 10²¹ per cm³. Phonon drag and polarons are left out, and whether the crystal can be so doped or so heated isn't calculated.", "The remaining notes are on the crystal's structure and ground state.", "Nd is calculated as trivalent, with its 4f electrons held in the core, so their moment and levels are left out. Its PAW file is pslibrary's, regenerated with an added f projector that was set by agreement with VASP."], "caution": "Some of these results are doubtful; see the notes after them.", "values": {"net_doping_per_cm3": [1e+18, 1e+19, 1e+20, 1e+21], "seebeck_coefficient_microvolt_per_K": {"300 K": [13, 12, 7, -32], "600 K": [25, 24, 18, -37], "900 K": [27, 27, 22, -25]}, "seebeck_coefficient_with_scattering_by_density_of_states_microvolt_per_K": {"300 K": [14, 14, 9, -20], "600 K": [13, 13, 9, -27], "900 K": [-3, -3, -5, -32]}, "conductivity_over_relaxation_time_1e18_per_ohm_m_s": {"300 K": [40, 40, 39, 45], "600 K": [51, 51, 50, 54], "900 K": [64, 64, 64, 65]}, "undoped_seebeck_coefficient_microvolt_per_K": {"300 K": 13, "600 K": 25, "900 K": 27}, "undoped_seebeck_coefficient_with_scattering_by_density_of_states_microvolt_per_K": {"300 K": 14, "600 K": 13, "900 K": -3}, "undoped_conductivity_over_relaxation_time_1e18_per_ohm_m_s": {"300 K": 40, "600 K": 51, "900 K": 64}, "undoped_carriers_of_each_sign_per_cm3": {"300 K": 2.9e+20, "600 K": 4.8e+20, "900 K": 7.4e+20}, "fermi_level_above_the_conduction_band_bottom_eV": {"300 K": [0.07, 0.07, 0.08, 0.15], "600 K": [0.07, 0.07, 0.08, 0.15], "900 K": [0.07, 0.07, 0.08, 0.15]}, "conductivity_mass_in_electron_masses": {"300 K": [0.42, 0.42, 0.44, 0.69], "600 K": [0.59, 0.6, 0.61, 0.73], "900 K": [0.72, 0.72, 0.72, 0.79]}, "seebeck_mass_in_electron_masses": {"300 K": [1.7, 1.7, 1.7, 1.7], "600 K": [1.8, 1.8, 1.8, 1.9], "900 K": [1.9, 1.9, 1.9, 1.9]}, "highest_power_factor_over_relaxation_time_1e10_W_per_m_K2_s": {"300 K": 4.5, "600 K": 7.2, "900 K": 4.0}, "doping_at_that_power_factor_per_cm3": {"300 K": 1e+21, "600 K": 1e+21, "900 K": 1e+21}, "seebeck_coefficient_at_that_power_factor_microvolt_per_K": {"300 K": -32, "600 K": -37, "900 K": -25}, "overlap_of_these_bands_eV": 0.18}, "structure": {"cell": {"a": 5.132}, "sites": [["Nd", "3c", 0, 0.5, 0.5], ["In", "1a", 0, 0, 0], ["C", "1b", 0.5, 0.5, 0.5]], "relaxed_in": "r²SCAN", "starting_structure": "a measured one from the Crystallography Open Database"}, "ground_state": {"method": "r²SCAN", "program": "our DFT code", "energy_above_hull_meV_per_atom": 0, "magnetic_order_without_4f_moments": "none"}, "notes_on_the_results": {"notes": ["The undoped crystal's own electrons and holes change the coefficient by 10 μV/K or more up to 10²¹ per cm³ at 300 K, up to 10²¹ at 600 K and up to 10²¹ at 900 K, and the second set's often at heavier doping and lower temperature too. Those values, of which some even have their sign reversed, hang on the overlap, and on giving electrons and holes the same relaxation time. r²SCAN can close a real gap. In our DFT code and without spin–orbit coupling, HSE06 gives these bands no gap.", "The bands have an overlap of 0.18 eV, against an overlap of 0.27 eV without spin–orbit coupling. A narrow gap or an overlap can change much with the method, and these results with it. The 4f electrons of Nd are held in the core. That leaves out their moments, which would scatter the carriers, and their levels, which may lie in the gap and trap them.", "Within 0.3 eV of their bottom, the conduction bands have minima at a point near k = (0.28, 0, 0) (6 valleys). Here k is in the reciprocal axes of the conventional cell. Valleys with a barrier of under 15 meV between them count as one.", "If the real crystal has a gap, even HSE06 may leave it too narrow or closed, since the structure was relaxed without one, which can move the bonds that set it.", "The undoped values hang on the overlap, and the coefficient above all on the assumption that electrons and holes have the same relaxation time. At 900 K the two sets disagree even in its sign, so the bands alone don't settle it.", "The highest power factor is sought among the dopings of 10¹⁷ to 10²¹ per cm³ that give the coefficient the carriers' own sign, and leave the Fermi level within 0.5 eV of the overlap. At 300, 600 and 900 K it is still rising at one of those limits. At 300, 600 and 900 K its coefficient is under 100 μV/K in size, so the carriers' own conduction of heat would leave a poor thermoelectric.", "The remaining notes are on the crystal's structure and ground state.", "Learned potentials relaxed some other structures of this formula and put them higher, and DFT didn't calculate them, so one may still be lower."]}, "run_times": {"this_property": ["VASP, r²SCAN single point, 2 runs (5 atoms): 16 s (32 k-points, light settings) and 77 s (500 k-points) on 4 vCPUs (Intel Xeon).", "VASP, r²SCAN single point with band energies (5 atoms, 500 k-points, bands at 177 k-points): 4.9 min on 4 vCPUs (AMD EPYC).", "VASP, r²SCAN+SOC single point with band energies, 4 runs (5 atoms, 500 k-points): from 4.5 min (bands at 20 k-points) to 18 min (bands at 188 k-points) on 16 vCPUs, summing to 45 min.", "BoltzTraP2, band interpolation and Boltzmann transport (5 atoms, 18 bands, 395 irreducible k-points): 14 s on 4 vCPUs (AMD EPYC).", "BoltzTraP2, band interpolation and search for valleys (5 atoms, 18 bands, 395 irreducible k-points): 11 s on 4 vCPUs (AMD EPYC).", "Together these used 12 vCPU-hours."]}}